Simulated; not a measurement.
{"formula": "Sr2MnPd3Sn4", "space_group": "P-4m2", "property": "plasma frequency and Fermi velocity", "method": {"name": "r²SCAN", "program": "The DFT code and BoltzTraP2 26.3.1", "known_error": "In our tests on 28 metals, its plasma frequencies missed the measured ones by 13% in the median and were mostly too high, most of all in the magnets Fe and FeSn, at 1.7 and 2.6 times the measured."}, "notes": ["BoltzTraP2 interpolated the bands from 1995 irreducible k-points. The sums over the Fermi surface are at 300 K, without spin–orbit coupling. The plasma frequency is Drude's, unscreened. All electrons are taken to have one mean free path λ, which isn't calculated. Correlations that make electrons heavier are left out.", "These are the figures of the magnetic order that is given, and can change much with that order.", "The remaining notes are on the crystal's structure and ground state.", "r²SCAN can give a metal moments that are too large, or that the real one lacks, and can choose the wrong order."], "structure": {"cell": {"a": 4.578, "c": 11.236}, "sites": [["Sr", "2g", 0, 0.5, 0.2474], ["Mn", "1a", 0, 0, 0], ["Pd", "1b", 0.5, 0.5, 0], ["Pd", "2g", 0, 0.5, 0.6286], ["Sn", "1c", 0.5, 0.5, 0.5], ["Sn", "1d", 0, 0, 0.5], ["Sn", "2g", 0, 0.5, 0.869]], "relaxed_in": "r²SCAN", "starting_structure": "a calculated one from the Alexandria database"}, "values": {"plasma_frequency_eV": 4.22, "rms_fermi_velocity_1e5_m_per_s": 5.97, "resistivity_times_mean_free_path_1e-16_ohm_m2": 16.9, "lowest_plasma_frequency_eV": 2.16, "highest_plasma_frequency_eV": 4.94, "resistivity_times_mean_free_path_along_best_axis_1e-16_ohm_m2": 12.3, "resistivity_times_mean_free_path_along_worst_axis_1e-16_ohm_m2": 66.6}, "ground_state": {"method": "r²SCAN", "program": "dft", "energy_above_hull_meV_per_atom": 36, "magnetic_order": "antiferromagnetic"}, "notes_on_the_results": {"notes": ["The plasma frequency is 4.94 eV in the ab plane and 2.16 along c, with a root mean square of 4.22. On their own k-mesh, these sums have 0.45 states per eV and atom at the Fermi level.", "The resistivity times λ is 12.3 × 10⁻¹⁶ Ω m² in the ab plane and 66.6 along c, with a harmonic mean of 16.9."]}, "run_times": {"this_property": ["r²SCAN single point with band energies, 18 runs (20 atoms, 256 k-points, spin-polarised): from 62 s (bands at 30 k-points) to 7.3 min (bands at 332 k-points) on 16 vCPUs (AMD EPYC), summing to 80 min.", "BoltzTraP2, band interpolation and Boltzmann transport, 6 runs (20 atoms, 26 bands): from 6 s (30 irreducible k-points) to 32 s (1,995 irreducible k-points) on 4 vCPUs (Intel Xeon), summing to 66 s.", "Together these used 21 vCPU-hours."]}}